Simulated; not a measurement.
{"formula": "MgNiF4", "space_group": "I4_1md", "property": "electronic permittivity and Born charges", "method": {"name": "HSE06 perturbation theory, with the ions held, on the structure from r²SCAN+U (U = 2.4 eV on Ni), in its magnetic order", "program": "dft", "known_error": "In our tests of HSE06 on 15 magnetic insulators, beside four in which it gave no value or didn't finish, the electronic permittivity was typically 6% from the measured one, and no crystal's mean error was much over 10%, except in two compounds of Eu, whose values were 20 and 51% too high."}, "notes": ["The indices and the reflectance, at normal incidence, hold well below the gap and above the vibrations, and the polarisability is by Clausius and Mossotti's relation. A single permittivity is a mean over directions, and the single index and the reflectance follow from the mean electronic permittivity. The principal indices are listed lowest first, and the birefringence is their spread.", "Tensors have x along a and y in the plane of a and b, and a Born tensor is that of the atom at its site's listed position, with a row for each direction of the field. An element's sites are numbered in the structure's order.", "The structure's stability wasn't tested in HSE06.", "The remaining notes are on the crystal's structure and ground state.", "In our tests on five chlorides and bromides, the gap in r²SCAN with a U was up to 1.5 eV too narrow. We have tested no fluoride, whose gap may be several eV too narrow.", "r²SCAN+U can choose the wrong magnetic order, or give one to a crystal that really has none."], "values": {"electronic_permittivity": 2.17, "refractive_index": 1.47, "principal_refractive_indices": [1.466, 1.466, 1.487], "birefringence": 0.021, "reflectance_below_the_gap": 0.037, "electronic_polarisability_Å3_per_formula_unit": 4.42, "electronic_permittivity_tensor": [[2.15, 0, 0], [0, 2.15, 0], [0, 0, 2.21]], "born_charges_e": [{"site": "Mg", "mean": 2.09, "tensor": [[2.13, 0, 0], [0, 1.91, 0], [0, 0, 2.23]]}, {"site": "Ni", "mean": 2.1, "tensor": [[2.19, 0, 0], [0, 1.94, 0], [0, 0, 2.17]]}, {"site": "F1", "mean": -1.07, "tensor": [[-0.66, 0, 0], [0, -1.47, -0.13], [0, -0.14, -1.08]]}, {"site": "F2", "mean": -1.02, "tensor": [[-0.72, 0, 0], [0, -1.23, 0.13], [0, 0.14, -1.12]]}]}, "structure": {"cell": {"a": 6.57, "c": 6.117}, "sites": [["Mg", "4a", 0, 0, 0], ["Ni", "4a", 0, 0, 0.4972], ["F", "8b", 0, 0.196, 0.7504], ["F", "8b", 0, 0.1982, 0.2456]], "relaxed_in": "r²SCAN+U (U = 2.4 eV on Ni)", "starting_structure": "a calculated one from the Alexandria database"}, "ground_state": {"method": "r²SCAN+U", "program": "dft", "energy_above_hull_meV_per_atom": 1, "magnetic_order": "antiferromagnetic"}, "run_times": {"this_property": ["HSE06 single point (12 atoms, 3×3×3 k-mesh, spin-polarised): 18 s on 16 vCPUs (AMD EPYC).", "HSE06 DFPT permittivity and Born charges with their ground state (12 atoms, 3×3×3 k-mesh, further k-points of its own for the field's response, spin-polarised): 1.7 min on 16 vCPUs (AMD EPYC).", "Together these used 33 vCPU-minutes."]}}